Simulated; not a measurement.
{"formula": "Ba4FeTaO8", "space_group": "Cmmm", "property": "band gap and magnetic moments under pressure", "method": {"name": "r²SCAN+U (U = 2.5 eV on Fe), from cells of slightly less and more volume with the shape and atoms relaxed, at 0 K", "program": "dft", "known_error": "In our tests of r²SCAN on nine mostly stiff crystals without moments, the gap's dE/d ln V was on average 1.0 eV from the measured one and its dE/dP 7 meV per GPa, though a soft crystal's error per GPa can be many times that, and those tests say nothing of a magnet's slopes."}, "notes": ["The slopes leave out spin–orbit coupling, which can change them.", "The remaining notes are on the crystal's structure and ground state.", "In our tests on oxides, the gap in r²SCAN with a U missed measured ones by 0.5 eV on average, and was about as often too wide as too narrow.", "r²SCAN+U can choose the wrong magnetic order, or give one to a crystal that really has none."], "caution": "Some of these results are doubtful; see the notes after them.", "values": {"gap_slope_with_pressure_meV_per_GPa": 0.3, "gap_slope_with_log_volume_eV": -0.04, "least_direct_gap_slope_with_log_volume_eV": -0.17, "log_moment_slope_with_log_volume": 0.03, "hydrostatic_bulk_modulus_GPa": 111}, "structure": {"cell": {"a": 5.761, "b": 13.352, "c": 5.758}, "sites": [["Ba", "4i", 0, 0.3531, 0], ["Ba", "4j", 0, 0.1445, 0.5], ["Fe", "2a", 0, 0, 0], ["Ta", "2c", 0.5, 0, 0.5], ["O", "4i", 0, 0.1522, 0], ["O", "4j", 0, 0.3489, 0.5], ["O", "8o", 0.2556, 0, 0.2566]], "relaxed_in": "r²SCAN+U (U = 2.5 eV on Fe)", "starting_structure": "a calculated one, made by putting other elements into a structure from the Materials Project or the Crystallography Open Database and relaxing it with the learned potential PET-OMat"}, "ground_state": {"method": "r²SCAN+U", "program": "dft", "energy_above_hull_meV_per_atom": 0, "band_gap_eV": 2.21, "band_gap_with_spin_orbit_eV": 2.21, "magnetic_order": "antiferromagnetic"}, "notes_on_the_results": {"notes": ["With 2% less and more volume (steps of 0.02 in ln V), and the shape and atoms relaxed, in the same magnetic order, the pressure changes by +2.35 and −2.09 GPa, which is a bulk modulus of 111 GPa. Each 1% of volume changes a by 0.34%, b by 0.32% and c by 0.34%.", "The r²SCAN+U gap changes by −2 meV when squeezed and by −3 meV when stretched, so dE/d ln V is −0.04 eV and dE/dP is 0.3 meV per GPa. The two sides differ, so that slope is rough.", "The least direct gap changes by +1 meV when squeezed and by −6 meV when stretched, so its dE/d ln V is −0.17 eV and its dE/dP is 1.6 meV per GPa. The two sides differ, so that slope is rough.", "The integral of the spin density's size, which is 0.36 μB per atom, changes by −0.06% when squeezed and by +0.06% when stretched, so d ln m/d ln V is 0.03.", "A slope of under 1 eV in the volume is within the method's error, so even its sign is unsure."]}, "run_times": {"this_property": ["r²SCAN+U relaxation in a fixed cell, 7 runs (28 atoms, 96 k-points, spin-polarised): from 41 s (2 steps) to 97 s (4 steps) on 16 vCPUs (AMD EPYC), summing to 8.8 min.", "r²SCAN+U single point with band energies, 3 runs (28 atoms, 96 k-points, bands at 54 k-points, spin-polarised): 43 to 49 s each on 16 vCPUs (AMD EPYC), summing to 2.3 min.", "Together these used 3.0 vCPU-hours."]}}